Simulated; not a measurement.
{"series": "Capture at the (+3/+2) level of V on a cation's site, in several hosts", "what_changes": "the host", "about": "These values are gathered from the members' own records, and the series may have further members that aren't given here. A pair of members is compared in the methods that have both. The methods disagree on it if two put it in opposite orders, each by more than any stated margin, and it's otherwise too close to tell if one is within that margin. Signs are counted likewise. A percentage is null where the mean size is within the margin. Agreement between methods doesn't show that they're right.", "quantities": [{"quantity": "the level above the valence band, in eV", "methods_and_checks": ["DFT, in supercells of 120 to 224 sites, with the screened hybrid HSE06, r²SCAN with 1/ε∞ of exact exchange (DD-r²SCAN), the middle-range hybrid HISS and plain r²SCAN. Each has its own band edges and its own curves, along the line between the two charges' minima. A small v is a vacancy. HSE06's levels passed their lab check, missing 55 measured ones, mostly in Si, Ge and GaN, by 0.13 eV on average (10% of the gap), while HISS's and r²SCAN's failed it. HSE06's differences within a host missed by 0.14 eV, nearly their own mean size, its only three in oxides were about 0.4 eV too shallow, and no gate oxide or silicon nitride was checked."], "members": [{"member": "V_Zn in wurtzite ZnO", "HSE06": 0.68, "DD-r²SCAN": 0.93, "HISS": 0.72, "r²SCAN": 0.22}, {"member": "V_La in hexagonal La₂O₃", "note": "Its own record has further notes. It's outside the gap in r²SCAN.", "HSE06": 0.49, "DD-r²SCAN": 1.03, "HISS": 1.05, "r²SCAN": -0.16}, {"member": "V_Y in bixbyite Y₂O₃", "note": "It lies on site 2 of Y's 2 kinds (6 O at a mean 2.28 Å in the crystal). Its own record has further notes. It's outside the gap in r²SCAN.", "HSE06": 0.29, "DD-r²SCAN": 1.04, "HISS": 0.82, "r²SCAN": -0.39}, {"member": "V_Mg in rock-salt MgO", "note": "Its own record has further notes.", "HSE06": 0.44, "DD-r²SCAN": 0.93, "HISS": 0.45, "r²SCAN": 0.22}], "agreement": {"margin": 0.03, "all methods": {"on_each_member's_sign": {"agree": 2, "disagree": 2}, "on_each_pair's_order": {"agree": 0, "disagree": 4, "too_close_to_tell": 2}}, "DD-r²SCAN against HSE06": {"on_each_member's_sign": {"agree": 4, "disagree": 0}, "on_each_pair's_order": {"agree": 1, "disagree": 3, "too_close_to_tell": 2}, "mean_difference": 0.508, "mean_absolute_difference_as_percent_of_the_mean_size": 106.8, "mean_absolute_difference_in_changes_between_members_as_percent_of_their_mean_size": 127.0}, "HISS against HSE06": {"on_each_member's_sign": {"agree": 4, "disagree": 0}, "on_each_pair's_order": {"agree": 3, "disagree": 3}, "mean_difference": 0.285, "mean_absolute_difference_as_percent_of_the_mean_size": 60.0, "mean_absolute_difference_in_changes_between_members_as_percent_of_their_mean_size": 175.4}, "r²SCAN against HSE06": {"on_each_member's_sign": {"agree": 2, "disagree": 2}, "on_each_pair's_order": {"agree": 4, "disagree": 1, "too_close_to_tell": 1}, "mean_difference": -0.503, "mean_absolute_difference_as_percent_of_the_mean_size": 105.8, "mean_absolute_difference_in_changes_between_members_as_percent_of_their_mean_size": 128.7}}}, {"quantity": "the mean of the two charges' relaxation energies, in eV", "methods_and_checks": ["DFT, in supercells of 120 to 224 sites, with the screened hybrid HSE06, r²SCAN with 1/ε∞ of exact exchange (DD-r²SCAN), the middle-range hybrid HISS and plain r²SCAN. Each has its own band edges and its own curves, along the line between the two charges' minima. A small v is a vacancy. These missed their lab check: 20 in HSE06, mostly in GaN, were too large by 0.17 eV on average (53% of their mean), as an offset and not a factor, though changes within a host were good to 28%."], "members": [{"member": "V_Zn in wurtzite ZnO", "note": "r²SCAN's rests on an extended curve.", "HSE06": 1.12, "DD-r²SCAN": 1.17, "HISS": 1.27, "r²SCAN": 0.9}, {"member": "V_La in hexagonal La₂O₃", "note": "Its own record has further notes. HSE06's and r²SCAN's rest on an extended curve.", "HSE06": 1.09, "DD-r²SCAN": 1.14, "HISS": 1.2}, {"member": "V_Y in bixbyite Y₂O₃", "note": "It lies on site 2 of Y's 2 kinds (6 O at a mean 2.28 Å in the crystal). Its own record has further notes. HSE06's and r²SCAN's rest on an extended curve.", "HSE06": 1.25, "DD-r²SCAN": 1.39, "HISS": 1.44}, {"member": "V_Mg in rock-salt MgO", "note": "Its own record has further notes.", "DD-r²SCAN": 1.21, "HISS": 1.21, "r²SCAN": 1.0}]}, {"quantity": "the classical barrier to capturing a hole, in eV, where the level is in the gap and the curves give one under 2.5", "methods_and_checks": ["DFT, in supercells of 120 to 224 sites, with the screened hybrid HSE06, r²SCAN with 1/ε∞ of exact exchange (DD-r²SCAN), the middle-range hybrid HISS and plain r²SCAN. Each has its own band edges and its own curves, along the line between the two charges' minima. A small v is a vacancy. These missed their lab check: half of 16 in HSE06 were 0.12 to 2.3 eV where the measured activation energy is under 0.09, so a high one doesn't show that the real capture is slow."], "members": [{"member": "V_Zn in wurtzite ZnO", "HSE06": 0.04, "DD-r²SCAN": 0.01, "HISS": 0.06}, {"member": "V_La in hexagonal La₂O₃", "note": "Its own record has further notes.", "HSE06": 0.08, "DD-r²SCAN": 0.0, "HISS": 0.0}, {"member": "V_Y in bixbyite Y₂O₃", "note": "It lies on site 2 of Y's 2 kinds (6 O at a mean 2.28 Å in the crystal). Its own record has further notes.", "DD-r²SCAN": 0.02, "HISS": 0.07}, {"member": "V_Mg in rock-salt MgO", "note": "Its own record has further notes.", "DD-r²SCAN": 0.02}]}]}